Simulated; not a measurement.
{"formula": "Na2YInO4", "space_group": "P2/m", "property": "electric field gradients and quadrupole couplings", "method": {"name": "r²SCAN", "program": "dft", "known_error": "In our tests on 74 crystals, 83 quadrupole couplings of various elements lay typically 10% from the measured ones, and within 25% four times in five, though small ones can be far off."}, "notes": ["The gradients are for atoms at rest. Vzz is the tensor's principal value of largest size. A coupling is the size of eQVzz/h, for the isotope's tabulated quadrupole moment Q (Stone, IAEA, INDC(NDS)-0833, 2021). A site's number counts its element's sites in the structure's order.", "Spin–orbit coupling is left out, which can move the gradients at and beside In. In our tests it moved some heavy elements' by next to nothing, and Bi's in Bi₂Se₃ by over half.", "The remaining notes are on the crystal's structure and ground state.", "The gap in r²SCAN is typically 20 to 30% too narrow, by our tests."], "caution": "Some of these results are doubtful; see the notes after them.", "values": {"sites": {"Na1": {"Vzz_1e21_V_per_m2": 0.18, "asymmetry": 0.98, "isotope": "23Na", "quadrupole_coupling_size_MHz": 0.453, "highest_NQR_line_MHz": 0.26}, "Na2": {"Vzz_1e21_V_per_m2": -0.54, "asymmetry": 0.39, "isotope": "23Na", "quadrupole_coupling_size_MHz": 1.37, "highest_NQR_line_MHz": 0.702}, "Y": {"Vzz_1e21_V_per_m2": 6.76, "asymmetry": 0.06}, "In": {"Vzz_1e21_V_per_m2": 4.28, "asymmetry": 0.28, "Vzz_axis": "at 53° to its shortest bond (to O)", "isotope": "115In", "quadrupole_coupling_size_MHz": 79.9, "highest_NQR_line_MHz": 13.2}, "O1": {"Vzz_1e21_V_per_m2": 4.99, "asymmetry": 0.12, "isotope": "17O", "quadrupole_coupling_size_MHz": 3.09, "highest_NQR_line_MHz": 0.924}, "O2": {"Vzz_1e21_V_per_m2": -5.22, "asymmetry": 0.61, "isotope": "17O", "quadrupole_coupling_size_MHz": 3.23, "highest_NQR_line_MHz": 0.911}}}, "structure": {"cell": {"a": 5.71, "b": 3.33, "c": 5.828, "beta": 109.32}, "sites": [["Na", "1a", 0, 0, 0], ["Na", "1e", 0.5, 0.5, 0], ["Y", "1f", 0, 0.5, 0.5], ["In", "1g", 0.5, 0, 0.5], ["O", "2m", 0.2423, 0, 0.7159], ["O", "2n", 0.2696, 0.5, 0.2847]], "relaxed_in": "r²SCAN", "starting_structure": "a calculated one from the Alexandria database"}, "ground_state": {"method": "r²SCAN", "program": "dft", "energy_above_hull_meV_per_atom": 33, "magnetic_order": "none"}, "notes_on_the_results": {"notes": ["By Löwdin's projections, In's p orbital along the axis of Vzz holds 0.42 electrons, and the two across it 0.42 each on average. These counts move charge from anions to cations, so they compare only between sites with like neighbours, and to about 0.03 electron. In our tests an imbalance of under 0.2 electron followed the gradient poorly.", "Where the asymmetry is near 1, Vzz's sign and axis say little."]}, "run_times": {"this_property": ["r²SCAN single point with electric field gradients (8 atoms, 378 k-points): 19 s on 4 vCPUs (Intel Xeon).", "r²SCAN single point (8 atoms, 378 k-points): 24 s on 4 vCPUs (Intel Xeon).", "Together these used 2.9 vCPU-minutes."]}}